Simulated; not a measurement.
{"formula": "K2Cu2IrO6", "space_group": "R-3m", "property": "relaxed structure and formation energy", "method": {"name": "r²SCAN+U (U = 3 eV on Cu)", "program": "dft", "known_error": "On oxides, oxysalts and halides of mono- and divalent Cu in our tests, each left out of the fit of its elements' energies, it missed measured formation enthalpies by 0.02 eV per atom on average. Its competing phases and elements may have used any of our builds. Put on one zero, their energies agreed within 0.13 meV per atom in nine of ten, but about one magnetic run in fifty ended in another state."}, "notes": ["A learned potential took the relaxation's first steps, and DFT finished it. No distortion of lower symmetry was looked for, except any that an order of spins or orbitals brings, so the crystal may be unstable against one.", "The values with spin–orbit coupling rest on a further run, with no atom moved and the spins started along c. All the others leave it out.", "The hull is built from a list of measured and predicted phases of these elements, in the same method. Most of those were relaxed by a learned potential and then loosely by DFT, which in a few left the potential's cell as it was.", "The energies of the metals with a U, and of O₂, F₂ and Cl₂, each have a shift that is fitted to measured formation enthalpies.", "The states at the Fermi level are averaged over about 0.1 eV.", "The formation energy is relative to bcc K, Cu's fitted energy, fcc Ir and O₂'s fitted energy.", "Our list of phases has no other structure of this formula, so none was compared.", "r²SCAN+U can choose the wrong magnetic order, or give one to a crystal that really has none."], "caution": "Some of these results are doubtful; see the notes after them.", "structure": {"cell": {"a": 5.776, "c": 16.256}, "sites": [["K", "6c", 0, 0, 0.2125], ["Cu", "6c", 0, 0, 0.3986], ["Ir", "3a", 0, 0, 0], ["O", "18h", 0.1516, 0.8484, 0.071]], "relaxed_in": "r²SCAN+U (U = 3 eV on Cu)", "before_relaxation": {"source": "a calculated one from the Alexandria database", "space_group": "R-3m", "cell": {"a": 5.817, "c": 16.868}, "sites": [["K", "6c", 0, 0, 0.2096], ["Cu", "6c", 0, 0, 0.3952], ["Ir", "3a", 0, 0, 0], ["O", "18h", 0.1528, 0.8472, 0.07]]}}, "values": {"formation_energy_eV_per_atom": -1.046, "energy_above_hull_meV_per_atom": 123, "band_gap_eV": 0.0, "states_at_fermi_level_per_eV_per_atom": 0.36, "unenhanced_sommerfeld_coefficient_mJ_per_K2_per_mol_of_atoms": 0.85, "density_g_per_cm3": 5.23, "volume_Å3_per_atom": 14.23, "magnetic_order": "antiferromagnetic", "kind_of_order_is_decided_in_this_method": true, "net_moment_μB_per_formula_unit": 0.0, "formation_energy_with_spin_orbit_eV_per_atom": -1.055, "band_gap_with_spin_orbit_eV": 0.0, "states_at_fermi_level_with_spin_orbit_per_eV_per_atom": 0.49, "dimensions_of_bonding": 3, "is_polar": false, "nearest_neighbours_Å": {"Cu–O": 1.82, "Ir–O": 1.91, "K–O": 2.76}, "neighbours": {"K": "9 O (3 at 2.76 and 6 at 3.00 Å)", "Cu": "3 O at 1.82 Å [CuO₃ trigonal plane]", "Ir": "6 O at 1.91 Å [IrO₆ octahedron]", "O": "1 Cu at 1.82 Å, 1 Ir at 1.91 Å (Cu–O–Ir 140°) and 3 K (1 at 2.76 and 2 at 3.00 Å)"}, "shortest_distances_of_other_pairs_Å": {"K–Cu": 3.03, "Cu–Cu": 3.3, "K–Ir": 3.46, "Cu–Ir": 3.5, "K–K": 3.65}, "lowest_mixture_of_other_formulas": [{"formula": "K3IrO5", "space_group": "C2/m", "share_of_atoms": 0.409, "formation_energy_eV_per_atom": -1.405, "structure_is_from": "our own calculations"}, {"formula": "CuO", "space_group": "C2/c", "share_of_atoms": 0.364, "formation_energy_eV_per_atom": -0.813, "structure_is_from": "the Materials Project"}, {"formula": "KIrO3", "space_group": "Pn-3", "share_of_atoms": 0.227, "formation_energy_eV_per_atom": -1.316, "structure_is_from": "the Materials Project"}], "energy_above_that_mixture_meV_per_atom": 123}, "notes_on_the_results": {"notes": ["Through its 3 O, Cu shares corners with 3 Ir. Through its 6 O, Ir shares corners with 6 Cu. That count leaves out K.", "Occupations of the d shells' natural orbitals, out of 1 for each spin, with U = 3 eV on Cu: Cu, majority 0.99 × 2, 0.97, 0.95 × 2 and minority 0.99 × 2, 0.97, 0.83 × 2.", "The electrons with a U may settle in several states, and this is the lowest that a search found in this cell.", "The crystal comes out as a metal with its U, which suits insulators: a U favours moments, and an order of charges or orbitals that would open a gap can be missed."]}, "run_times": {"relaxation_and_ground_state": ["The learned potential PET-MAD, first guess at the structure, which DFT may not use (11 atoms): 15 s on 4 vCPUs (AMD EPYC).", "r²SCAN+U single point (11 atoms, 4×4×4 k-mesh, spin-polarised): 28 s on 4 vCPUs (Intel Xeon).", "r²SCAN+U relaxation, 3 runs (11 atoms, 320 k-points, spin-polarised): from 23 s to 27 s (both of those: 7 steps) on 16 vCPUs (Intel Xeon), summing to 76 s.", "r²SCAN+U single point, 12 runs (11 atoms): from 6 s (200 k-points, light settings) to 21 s (50 k-points, spin-polarised, light settings) on 4 vCPUs, summing to 2.7 min.", "r²SCAN+U single point, 6 runs (spin-polarised): from 7 s (22 atoms, 100 k-points, light settings) to 64 s (11 atoms, 675 k-points) on 16 vCPUs (Intel Xeon), summing to 2.1 min.", "r²SCAN+U search for the lowest filling of the orbitals (11 atoms, 16 k-points, spin-polarised, light settings): 25 s on 4 vCPUs (AMD EPYC).", "r²SCAN+U single point with band energies (11 atoms, 675 k-points, bands at 165 k-points, spin-polarised): 38 s on 16 vCPUs (Intel Xeon).", "r²SCAN+U single point with density of states (11 atoms, 5×5×5 k-mesh, 10×10×10 k-mesh for the density of states, spin-polarised): 25 s on 16 vCPUs (Intel Xeon).", "r²SCAN+U+SOC single point with density of states (11 atoms, 5×5×5 k-mesh, 10×10×10 k-mesh for the density of states): 46 s on 16 vCPUs (Intel Xeon).", "Together these used 98 vCPU-minutes."]}}